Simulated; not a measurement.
{"material": "amorphous SiO₂/largely crystalline HfO₂ with an oxide layer of 50% Li and 50% U", "family": "dipole layers between amorphous silica and largely crystalline hafnia", "design": {"dopant": "Li", "codopant": "U", "share": 50}, "added_cations_1e14_per_cm2": {"Li": 3.63, "U": 3.63}, "method": "Learned potentials made this structure. NEP89 quenched the two films, and PET-MAD relaxed them, and then, with every mass set to 25 u, melted the middle of the stack at 5000 K, held it at 3200 K for 4.5 ps, cooled it to 1400 K in 9 ps and then to 100 K, and relaxed it. r²SCAN at 500 eV (PAW, Γ point, dipole correction) then relaxed it for up to 12 steps, towards 0.12 eV/Å. Atoms tagged 0 stayed where the potentials put them, and those tagged 2 moved as one body. The undoped stacks' and crystalline oxides' values were calculated beforehand in the DFT code, with the same PAW files. A threshold shift is the vacuum step of a blank, which is the same stack with a layer of HfO₂, less this stack's.", "check_against_measurements": "This method missed its check: for six elements, differences between mean shifts were 0.32 V off, where 0.25 was allowed and predicting no change gives 0.44. That supports a large change's direction, and not its size. The other quantities are unchecked. No measured shift was compared for Li. No measured shift was compared for U.", "limits": "There is no silicon channel, gate metal or fixed charge, and the layer was put at the interface by hand. The potentials have no explicit long-range electrostatics. PET-MAD's energies favour large dipoles more than r²SCAN's do, so it probably exaggerates differences between layers. The slab's free faces can set its gap. The melt's height is fixed by an assumed volume for each oxide, which the added thickness mostly repeats.", "note": "This is one small glass. Its step scatters from glass to glass by 0.6 to 1.2 V, depending on the layer, so only the mean of many is a prediction. A state's shares are as the DFT code divides it among the atoms, and another division would give other shares.", "zero_of_the_shifts": "The blank only adds HfO₂ to HfO₂, which should shift nothing, yet its vacuum step lies 0.26 ± 0.05 V from that of the stack with no layer, for an unknown cause. So the zero of these shifts is unsure by about that much, and those from the blank were mostly more negative than the measured ones.", "threshold_shift_of_all_cells_V": {"mean": -0.603, "standard_error": 0.077, "cells": 122, "mean_from_the_stack_with_no_layer": -0.338}, "r2SCAN": {"vacuum_step_hafnia_less_silica_eV": -1.228, "slab_gap_eV": 1.554, "highest_filled_state_shares": {"Si": 0.0, "O": 0.93, "Hf": 0.06, "Li": 0.0, "U": 0.01}, "lowest_empty_state_shares": {"Si": 0.0, "O": 0.09, "Hf": 0.0, "Li": 0.0, "U": 0.91}, "threshold_shift_V": -0.013, "largest_force_left_eV_per_angstrom": 0.066, "dopants": {"Li": {"effective_coordination_number": 3.37, "oxygen_bond_angstrom": 1.969, "share_of_its_oxygens_on_Si": 0.38, "share_of_its_oxygens_on_Hf": 0.62}, "U": {"effective_coordination_number": 4.93, "oxygen_bond_angstrom": 2.049, "share_of_its_oxygens_on_Si": 0.32, "share_of_its_oxygens_on_Hf": 0.55}}, "Si_O_Si_bridges": 41, "oxygens_on_one_Si": 14, "O_O_bonds": 0}, "structure_from_the_learned_potentials": {"cell_angstrom": [10.5, 10.5, 29.0], "elements": "Si Si O O O O Si Si O Si Si Si O O Si O O O O O Si Si Si O Si Si O O Si Si O Si O O O O O Si Si O O O O O O O O O O O Si O Si O O O Si O O O Si O O O O O O O O Si Si O O O O O Hf Hf Hf O O O Hf O O O O O Hf O Hf O Hf O O O O Hf O O Hf O Hf Hf Hf O O Hf Hf O Hf O O O O O Hf O O O O O Hf Hf Hf O Hf O Hf O O O O O O Hf O O O O O Hf O Hf O O O Li O U O O U O U Li O Li O O O O Li O U O", "tags": "1110111010001000001010101001111100010000111001100100101001011110011001011121111112121222212121211222122211121122221211122121211222111122222211211111111111111111111111", "positions_angstrom": [[3.125, 8.165, 12.625], [8.184, 0.995, 9.25], [1.972, 5.776, 9.66], [2.651, 1.291, 7.271], [5.432, 3.7, 15.692], [0.332, 9.695, 11.974], [6.206, 10.406, 16.27], [8.625, 1.405, 6.161], [6.776, 6.862, 12.561], [2.862, 2.906, 7.201], [1.826, 6.92, 8.554], [10.411, 3.842, 6.112], [4.033, 6.819, 12.625], [6.499, 3.457, 7.435], [7.624, 4.631, 7.479], [4.256, 3.054, 6.28], [7.015, 5.874, 6.655], [8.949, 10.359, 5.739], [8.384, 9.079, 12.801], [7.37, 8.236, 5.613], [0.255, 0.473, 10.987], [3.783, 0.12, 7.308], [2.734, 4.384, 9.997], [3.461, 9.398, 6.277], [7.954, 7.854, 11.88], [7.291, 8.768, 8.819], [8.755, 1.414, 7.805], [7.911, 4.776, 14.078], [8.609, 4.646, 15.621], [8.164, 3.864, 10.22], [4.098, 1.942, 14.429], [4.016, 5.203, 12.549], [2.096, 7.242, 5.408], [6.136, 8.044, 7.929], [7.091, 1.838, 5.675], [2.794, 4.682, 13.539], [9.135, 4.276, 7.024], [0.604, 6.722, 5.895], [6.324, 7.329, 6.466], [3.176, 3.6, 8.66], [0.107, 1.832, 11.863], [1.468, 0.587, 13.968], [7.615, 2.353, 9.942], [7.843, 4.937, 9.042], [9.776, 2.42, 5.53], [7.579, 8.125, 10.301], [1.55, 8.398, 9.162], [1.421, 3.504, 6.695], [3.222, 7.095, 7.731], [9.762, 3.819, 10.392], [3.409, 7.758, 6.253], [8.639, 8.682, 7.86], [7.809, 5.586, 12.632], [4.869, 7.239, 5.744], [3.148, 8.809, 11.129], [10.0, 7.893, 5.63], [8.78, 8.806, 6.212], [1.632, 0.34, 10.118], [7.026, 10.352, 9.067], [7.495, 4.404, 11.586], [0.333, 3.412, 11.541], [5.29, 4.452, 13.198], [1.772, 3.424, 10.828], [5.224, 0.85, 7.084], [3.758, 9.966, 8.769], [0.242, 4.426, 12.781], [3.955, 4.742, 10.993], [0.204, 5.249, 5.275], [0.657, 6.54, 7.513], [2.549, 9.523, 9.805], [5.748, 2.313, 6.563], [9.424, 0.369, 10.075], [9.049, 6.561, 12.099], [6.223, 2.338, 19.88], [7.93, 2.461, 23.72], [6.706, 0.982, 15.207], [7.414, 6.128, 18.42], [4.887, 4.179, 19.557], [4.678, 7.734, 19.624], [10.182, 4.759, 15.421], [9.001, 5.822, 19.597], [2.68, 5.966, 23.713], [10.24, 7.771, 19.574], [10.372, 2.464, 23.663], [0.936, 2.426, 20.056], [7.932, 5.96, 23.715], [2.673, 9.465, 23.717], [10.325, 7.717, 21.706], [9.076, 7.713, 23.292], [3.572, 9.329, 13.633], [6.489, 9.461, 22.192], [0.753, 0.981, 17.909], [9.077, 0.71, 23.295], [8.989, 9.45, 19.966], [7.603, 4.208, 21.903], [7.985, 5.861, 16.473], [8.731, 7.807, 18.126], [3.824, 0.712, 23.293], [5.076, 0.711, 21.708], [7.605, 0.709, 21.906], [0.891, 5.728, 14.157], [5.076, 7.71, 21.706], [3.824, 7.714, 23.29], [3.826, 4.213, 23.294], [2.196, 2.335, 18.182], [6.225, 9.55, 20.046], [1.026, 4.249, 18.082], [1.24, 5.966, 22.186], [7.58, 9.429, 18.543], [3.676, 5.86, 19.696], [6.49, 5.96, 22.191], [7.604, 7.712, 21.904], [5.076, 4.211, 21.71], [10.327, 0.712, 21.707], [2.24, 5.56, 15.764], [10.372, 5.965, 23.66], [10.305, 4.274, 19.682], [3.548, 0.945, 17.743], [6.156, 0.622, 17.804], [2.354, 7.716, 21.898], [2.355, 0.715, 21.901], [3.733, 9.44, 19.699], [6.489, 2.458, 22.193], [3.36, 3.82, 15.45], [1.237, 9.466, 22.187], [8.653, 0.676, 18.126], [4.668, 0.662, 19.459], [10.368, 9.466, 23.662], [1.24, 2.464, 22.189], [2.678, 2.465, 23.718], [6.131, 7.722, 18.197], [0.924, 9.459, 20.028], [1.775, 9.347, 15.671], [9.542, 10.342, 14.983], [5.114, 9.461, 23.66], [9.077, 4.21, 23.29], [5.12, 2.461, 23.666], [5.122, 5.965, 23.666], [7.925, 9.461, 23.725], [2.354, 4.214, 21.903], [1.011, 6.028, 20.077], [7.43, 2.437, 18.144], [10.326, 4.21, 21.704], [10.247, 0.601, 19.571], [3.601, 4.207, 17.624], [3.602, 7.4, 17.709], [2.139, 2.475, 16.078], [8.655, 7.716, 16.159], [0.852, 7.36, 17.889], [6.268, 2.846, 14.203], [3.656, 2.522, 19.727], [10.16, 7.386, 14.764], [0.167, 9.185, 13.968], [6.189, 5.956, 20.105], [2.972, 0.291, 15.17], [9.915, 0.877, 16.578], [8.111, 3.197, 16.212], [7.858, 0.094, 13.778], [1.646, 7.576, 13.164], [6.438, 4.279, 18.192], [4.756, 9.796, 15.975], [8.922, 2.93, 19.259], [4.978, 8.027, 16.599], [7.112, 1.933, 12.888], [2.262, 5.978, 17.941], [7.294, 9.246, 16.423]]}, "structure_after_r2SCAN": {"cell_angstrom": [10.5, 10.5, 29.0], "elements": "Si Si O O O O Si Si O Si Si Si O O Si O O O O O Si Si Si O Si Si O O Si Si O Si O O O O O Si Si O O O O O O O O O O O Si O Si O O O Si O O O Si O O O O O O O O Si Si O O O O O Hf Hf Hf O O O Hf O O O O O Hf O Hf O Hf O O O O Hf O O Hf O Hf Hf Hf O O Hf Hf O Hf O O O O O Hf O O O O O Hf Hf Hf O Hf O Hf O O O O O O Hf O O O O O Hf O Hf O O O Li O U O O U O U Li O Li O O O O Li O U O", "tags": "1110111010001000001010101001111100010000111001100100101001011110011001011121111112121222212121211222122211121122221211122121211222111122222211211111111111111111111111", "positions_angstrom": [[3.05, 8.15, 12.579], [8.187, 0.984, 9.242], [1.94, 5.775, 9.66], [2.651, 1.291, 7.271], [5.381, 3.66, 15.614], [0.358, 9.666, 11.93], [6.085, 10.292, 16.134], [8.625, 1.405, 6.161], [6.776, 6.832, 12.548], [2.862, 2.906, 7.201], [1.826, 6.92, 8.554], [10.411, 3.842, 6.112], [3.996, 6.832, 12.654], [6.499, 3.457, 7.435], [7.624, 4.631, 7.479], [4.256, 3.054, 6.28], [7.015, 5.874, 6.655], [8.949, 10.359, 5.739], [8.426, 9.009, 12.772], [7.37, 8.236, 5.613], [0.264, 0.455, 10.955], [3.783, 0.12, 7.308], [2.72, 4.391, 9.984], [3.461, 9.398, 6.277], [7.963, 7.793, 11.843], [7.291, 8.768, 8.819], [8.755, 1.414, 7.805], [7.882, 4.687, 13.988], [8.557, 4.54, 15.522], [8.16, 3.834, 10.185], [4.032, 1.925, 14.364], [3.983, 5.215, 12.523], [2.096, 7.242, 5.408], [6.136, 8.044, 7.929], [7.091, 1.838, 5.675], [2.754, 4.67, 13.482], [9.135, 4.276, 7.024], [0.604, 6.722, 5.895], [6.324, 7.329, 6.466], [3.176, 3.6, 8.66], [0.121, 1.8, 11.847], [1.33, 0.575, 13.991], [7.596, 2.333, 9.918], [7.843, 4.937, 9.042], [9.776, 2.42, 5.53], [7.575, 8.108, 10.288], [1.53, 8.406, 9.131], [1.421, 3.504, 6.695], [3.222, 7.095, 7.731], [9.758, 3.766, 10.35], [3.409, 7.758, 6.253], [8.639, 8.682, 7.86], [7.784, 5.533, 12.574], [4.869, 7.239, 5.744], [3.134, 8.759, 11.078], [10.0, 7.893, 5.63], [8.78, 8.806, 6.212], [1.641, 0.341, 10.09], [7.026, 10.352, 9.067], [7.456, 4.361, 11.534], [0.327, 3.376, 11.503], [5.259, 4.442, 13.138], [1.779, 3.418, 10.823], [5.224, 0.85, 7.084], [3.758, 9.966, 8.769], [0.19, 4.381, 12.74], [3.942, 4.793, 10.958], [0.204, 5.249, 5.275], [0.657, 6.54, 7.513], [2.539, 9.514, 9.776], [5.748, 2.313, 6.563], [9.422, 0.348, 10.065], [9.034, 6.492, 12.022], [6.093, 2.221, 19.73], [7.79, 2.344, 23.57], [6.611, 0.893, 15.107], [7.286, 6.02, 18.283], [4.776, 4.055, 19.411], [4.57, 7.652, 19.483], [10.132, 4.682, 15.362], [8.873, 5.705, 19.449], [2.54, 5.849, 23.564], [10.098, 7.668, 19.432], [10.231, 2.347, 23.513], [0.804, 2.31, 19.907], [7.792, 5.843, 23.565], [2.533, 9.348, 23.568], [10.185, 7.6, 21.556], [8.936, 7.596, 23.143], [3.418, 9.368, 13.553], [6.349, 9.344, 22.043], [0.629, 0.887, 17.755], [8.937, 0.593, 23.145], [8.845, 9.344, 19.822], [7.462, 4.09, 21.753], [7.896, 5.74, 16.361], [8.601, 7.697, 17.988], [3.683, 0.595, 23.143], [4.935, 0.594, 21.558], [7.465, 0.592, 21.757], [0.829, 5.676, 14.107], [4.936, 7.593, 21.556], [3.683, 7.597, 23.14], [3.686, 4.096, 23.145], [2.061, 2.243, 18.068], [6.083, 9.415, 19.89], [0.922, 4.14, 17.963], [1.1, 5.849, 22.037], [7.452, 9.318, 18.394], [3.547, 5.756, 19.567], [6.35, 5.843, 22.042], [7.464, 7.595, 21.755], [4.935, 4.094, 21.56], [10.187, 0.595, 21.557], [2.167, 5.506, 15.704], [10.232, 5.848, 23.51], [10.16, 4.154, 19.542], [3.405, 0.835, 17.571], [6.018, 0.499, 17.665], [2.213, 7.599, 21.749], [2.215, 0.598, 21.752], [3.594, 9.344, 19.567], [6.349, 2.341, 22.043], [3.297, 3.758, 15.382], [1.097, 9.348, 22.038], [8.524, 0.567, 17.983], [4.537, 0.546, 19.328], [10.228, 9.348, 23.512], [1.1, 2.347, 22.04], [2.538, 2.348, 23.569], [5.998, 7.605, 18.026], [0.787, 9.345, 19.865], [1.646, 9.28, 15.59], [9.446, 10.251, 14.912], [4.974, 9.344, 23.51], [8.937, 4.092, 23.14], [4.98, 2.344, 23.517], [4.982, 5.848, 23.516], [7.785, 9.344, 23.576], [2.214, 4.097, 21.753], [0.884, 5.919, 19.915], [7.301, 2.321, 17.997], [10.186, 4.093, 21.555], [10.121, 0.482, 19.418], [3.513, 4.097, 17.523], [3.448, 7.336, 17.613], [2.037, 2.425, 15.958], [8.526, 7.608, 16.02], [0.735, 7.261, 17.753], [6.177, 2.78, 14.13], [3.527, 2.395, 19.589], [10.054, 7.31, 14.663], [0.09, 9.116, 13.905], [6.052, 5.848, 19.951], [2.849, 0.263, 15.145], [9.774, 0.851, 16.447], [8.043, 3.084, 16.08], [7.794, 0.03, 13.722], [1.574, 7.535, 13.109], [6.332, 4.161, 18.065], [4.634, 9.688, 15.833], [8.785, 2.822, 19.109], [4.827, 7.899, 16.448], [6.973, 1.865, 12.8], [2.145, 5.887, 17.881], [7.17, 9.131, 16.267]]}, "run_times": ["melt and quench of 2 cells with the learned potential PET-MAD, 64 runs (166 atoms): 2,204 to 5,526 s each on 4 vCPUs (AMD EPYC, Intel Xeon).", "r²SCAN relaxation, 127 runs (166 atoms): 460 to 5,782 s each on 16 vCPUs (AMD EPYC, Intel Xeon).", "HSE06 single point, 4 runs (166 atoms): 668 to 1,312 s each on 16 vCPUs (AMD EPYC, Intel Xeon)."]}